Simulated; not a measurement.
{"formula": "Cu3Co4ZrO12", "space_group": "Immm", "property": "plasma frequency and Fermi velocity", "method": {"name": "r²SCAN+U (U = 3 eV on Cu and 2.3 eV on Co)", "program": "The DFT code and BoltzTraP2 26.3.1", "known_error": "In our tests on 28 metals, its plasma frequencies missed the measured ones by 13% in the median and were mostly too high, most of all in the magnets Fe and FeSn, at 1.7 and 2.6 times the measured."}, "notes": ["BoltzTraP2 interpolated the bands from 512 irreducible k-points. The sums over the Fermi surface are at 300 K, without spin–orbit coupling. The plasma frequency is Drude's, unscreened. All electrons are taken to have one mean free path λ, which isn't calculated. Correlations that make electrons heavier are left out.", "These figures depend on the U, and this method can leave a real Mott insulator metallic.", "These are the figures of the magnetic order that is given, and can change much with that order.", "The remaining notes are on the crystal's structure and ground state.", "r²SCAN+U can choose the wrong magnetic order, or give one to a crystal that really has none.", "With a U, an order of the d orbitals can distort a crystal far more than it really does."], "caution": "Some of these results are doubtful; see the notes after them.", "structure": {"cell": {"a": 7.045, "b": 7.081, "c": 7.131}, "sites": [["Cu", "2a", 0, 0, 0], ["Cu", "2b", 0, 0.5, 0.5], ["Cu", "2c", 0.5, 0.5, 0], ["Co", "8k", 0.25, 0.25, 0.25], ["Zr", "2d", 0.5, 0, 0.5], ["O", "8l", 0, 0.3302, 0.2869], ["O", "8m", 0.2026, 0, 0.3323], ["O", "8n", 0.1732, 0.1989, 0]], "relaxed_in": "r²SCAN+U (U = 3 eV on Cu and 2.3 eV on Co)", "starting_structure": "a calculated one from the Open Quantum Materials Database"}, "values": {"plasma_frequency_eV": 0.26, "rms_fermi_velocity_1e5_m_per_s": 0.75, "resistivity_times_mean_free_path_1e-16_ohm_m2": 576, "lowest_plasma_frequency_eV": 0.24, "highest_plasma_frequency_eV": 0.3, "resistivity_times_mean_free_path_along_best_axis_1e-16_ohm_m2": 443, "resistivity_times_mean_free_path_along_worst_axis_1e-16_ohm_m2": 703, "spin_polarisation_of_current_percent": 58}, "ground_state": {"method": "r²SCAN+U", "program": "dft", "energy_above_hull_meV_per_atom": 94, "magnetic_order": "ferromagnetic"}, "notes_on_the_results": {"notes": ["The plasma frequency is 0.30 eV along a, 0.25 along b and 0.24 along c, with a root mean square of 0.26.", "The resistivity times λ is 443 × 10⁻¹⁶ Ω m² along a, 655 along c and 703 along b, with a harmonic mean of 576.", "The mean plasma frequency is 0.23 eV for the majority spin and 0.12 eV for the minority spin, which add in squares. In these sums the two spins have 0.03 and 0.01 states per eV and atom, with root-mean-square velocities of 0.73 and 0.80 × 10⁵ m/s. With one relaxation time, the current's spin polarisation is 58%, in favour of the majority spin.", "In this method it has few carriers, whose number rests on a slight overlap of the bands, so these figures are only rough.", "The remaining notes are on the crystal's structure and ground state.", "The crystal's relaxation began in space group Im-3 with 20 atoms in the primitive cell, and didn't keep that symmetry.", "The crystal comes out as a metal with its U, which suits insulators: a U favours moments, and an order of charges or orbitals that would open a gap can be missed."]}, "run_times": {"this_property": ["r²SCAN+U single point with band energies, 5 runs (20 atoms, 500 k-points, spin-polarised): from 51 s (bands at 89 k-points) to 1.8 min (bands at 512 k-points) on 16 vCPUs (Intel Xeon), summing to 6.4 min.", "BoltzTraP2, band interpolation and Boltzmann transport, 3 runs (20 atoms, 5 bands): from 3 s (89 irreducible k-points) to 4 s (512 irreducible k-points) on 4 vCPUs (AMD EPYC), summing to 10 s.", "Together these used 1.7 vCPU-hours."]}}